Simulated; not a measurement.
{"formula": "TlSnPS4", "space_group": "Pna2_1", "property": "effective masses", "method": {"name": "r²SCAN+rVV10 without spin–orbit coupling or phonons, as the bare bands' conductivity masses, averaged over each edge's carriers at 300 K", "program": "The DFT code and BoltzTraP2 26.3.1", "known_error": "In our tests against HSE06 with spin–orbit coupling, r²SCAN's mean masses were 8% off for the electrons of 12 semiconductors and 13% off for the holes of nine, which were mostly too light."}, "notes": ["A carrier's mass is the harmonic mean over directions.", "The distance to the next band is the least at one k-point, among the states within 0.1 eV of the edge.", "Spin–orbit coupling on its heavy atoms can change the masses markedly.", "The remaining notes are on the crystal's structure and ground state.", "The gap in r²SCAN+rVV10 is typically 20 to 30% too narrow, by our tests.", "With spin–orbit coupling a gap in r²SCAN+rVV10 is usually too narrow, so it needn't be nearer the real one than the gap without."], "values": {"electron_mass_mₑ": 0.63, "electron_masses_by_direction_mₑ": {"along a": 0.6, "along b": 0.62, "along c": 0.66}, "electron_density_of_states_mass_mₑ": 0.77, "effective_density_of_conduction_states_at_300_K_per_cm3": 1.7e+19, "conduction_bottom_at": "Γ", "distance_to_the_next_conduction_band_eV": 0.0, "hole_mass_mₑ": 1.5, "hole_masses_by_direction_mₑ": {"along b": 1.3, "along a": 1.3, "along c": 2.1}, "hole_density_of_states_mass_mₑ": 1.6, "effective_density_of_valence_states_at_300_K_per_cm3": 5.1e+19, "valence_top_at": "Γ", "distance_to_the_next_valence_band_eV": 0.01}, "structure": {"cell": {"a": 11.819, "b": 8.809, "c": 6.629}, "sites": [["Tl", "4a", 0.1038, 0.1349, 0], ["Sn", "4a", 0.1312, 0.6176, 0.0454], ["P", "4a", 0.1588, 0.3729, 0.4798], ["S", "4a", 0.0463, 0.1947, 0.4943], ["S", "4a", 0.07, 0.5736, 0.4576], ["S", "4a", 0.2374, 0.849, 0.7389], ["S", "4a", 0.2426, 0.8706, 0.2331]], "relaxed_in": "r²SCAN+rVV10", "starting_structure": "a calculated one from the Materials Project"}, "ground_state": {"method": "r²SCAN+rVV10", "program": "dft", "energy_above_hull_meV_per_atom": 2, "magnetic_order": "none"}, "run_times": {"this_property": ["r²SCAN+rVV10 single point with band energies, 6 runs (28 atoms, 18 k-points): from 19 s (bands at 24 k-points) to 2.4 min (bands at 320 k-points) on 16 vCPUs (AMD EPYC), summing to 10 min.", "BoltzTraP2, band interpolation and Boltzmann transport (28 atoms, 7 bands, 631 irreducible k-points): 9 s on 4 vCPUs (Intel Xeon).", "Together these used 2.7 vCPU-hours."]}}